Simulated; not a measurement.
{"formula": "Y4Au9Al13", "space_group": "P-6m2", "property": "electric field gradients and quadrupole couplings", "method": {"name": "r²SCAN", "program": "dft", "known_error": "In our tests on 74 crystals, 83 quadrupole couplings of various elements lay typically 10% from the measured ones, and within 25% four times in five, though small ones can be far off."}, "notes": ["Spin–orbit coupling is left out, which can move the gradients at and beside Au. In our tests it moved some heavy elements' by next to nothing, and Bi's in Bi₂Se₃ by over half."], "caution": "Some of these results are doubtful; see the notes after them.", "values": {"sites": null}, "structure": {"cell": {"a": 11.652, "c": 4.122}, "sites": [["Y", "1a", 0, 0, 0], ["Y", "3k", 0.4616, 0.5384, 0.5], ["Au", "3j", 0.2113, 0.7887, 0], ["Au", "3j", 0.5788, 0.4212, 0], ["Au", "3k", 0.88, 0.12, 0.5], ["Al", "1c", "1/3", "2/3", 0], ["Al", "3k", 0.1347, 0.8653, 0.5], ["Al", "3k", 0.7514, 0.2486, 0.5], ["Al", "6l", 0.322, 0.0398, 0]], "relaxed_in": "r²SCAN", "starting_structure": "a guess, made by putting other elements into another crystal's structure, and relaxing or resizing it with learned potentials"}, "ground_state": {"method": "r²SCAN", "program": "dft", "energy_above_hull_meV_per_atom": 0, "magnetic_order": "none"}, "notes_on_the_results": {"notes": ["The gradients are for atoms at rest. Vzz is the tensor's principal value of largest size, in 10²¹ V/m², and η its asymmetry. C_Q is the size of eQVzz/h, for ¹⁹⁷Au, which has spin 3/2 and Q = +547 mb (Stone, IAEA, INDC(NDS)-0833, 2021). A site's number counts its element's sites in the structure's order. None is given as a value, since a gradient at Au didn't settle.", "The gradient at Au1 didn't settle, since its Vzz of about +4.23 changes by 1.11 on a coarser mesh of k-points.", "At Au2, Vzz = +7.52 at right angles to c and η = 0.67, so ¹⁹⁷Au has C_Q = 99.5 MHz and its NQR line at 53.4 MHz. A coarser mesh of k-points changes it by 12%.", "At Au3, Vzz = −6.60 along c and η = 0.75, so ¹⁹⁷Au has C_Q = 87.2 MHz and its NQR line at 47.6 MHz.", "By Löwdin's projections, Au2's d orbitals hold 9.56 electrons, and dxy + dx²−y² − (dxz + dyz)/2 − dz² is −0.05, with z along the axis of Vzz; Au3's d orbitals hold 9.51 electrons, and dxy + dx²−y² − (dxz + dyz)/2 − dz² is +0.01, with z along the axis of Vzz. These counts move charge from anions to cations, so they compare only between sites with like neighbours, and to about 0.03 electron. A positive imbalance makes Vzz more positive, but uneven p orbitals, which aren't counted, often outweigh it.", "Vzz at other sites: Y1 −5.83, Y2 −3.43 (with η = 0.86, so of unsure sign), Al1 +3.49, Al2 +0.74 (with η = 0.89, so of unsure sign), Al3 −0.35 (with η = 0.84, so of unsure sign), Al4 −0.88.", "At another element's site that isn't called unsure, a coarser mesh of k-points may change the gradient by up to a quarter, or by 0.04 × 10²¹ V/m² where it is small."]}, "run_times": {"this_property": ["r²SCAN single point with electric field gradients, 2 runs (26 atoms, 800 eV cutoff): 64 s (325 k-points) and 78 s (160 k-points) on 16 vCPUs.", "r²SCAN single point (26 atoms, 300 k-points): 53 s on 16 vCPUs (Intel Xeon).", "Together these used 52 vCPU-minutes."]}}